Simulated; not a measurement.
{"formula": "Mg2AlSbO6", "space_group": "R3", "property": "effective masses", "method": {"name": "r²SCAN without spin–orbit coupling or phonons, as the bare bands' conductivity masses, averaged over each edge's carriers at 300 K", "program": "The DFT code and BoltzTraP2 26.3.1", "known_error": "We have no test on bands as narrow as its holes', whose masses depend strongly on the functional, and whose real carriers often hop as small polarons, while in our tests the electrons' masses of 12 semiconductors were 8% off HSE06's."}, "notes": ["A carrier's mass is the harmonic mean over directions.", "The distance to the next band is the least at one k-point, among the states within 0.1 eV of the edge.", "Coordinates of k are in the reciprocal axes of the conventional cell.", "The remaining notes are on the crystal's structure and ground state.", "The gap in r²SCAN is typically 20 to 30% too narrow, by our tests."], "values": {"electron_mass_mₑ": 0.43, "electron_masses_by_direction_mₑ": {"in the ab plane": 0.45, "along c": 0.41}, "electron_density_of_states_mass_mₑ": 0.42, "effective_density_of_conduction_states_at_300_K_per_cm3": 6.9e+18, "conduction_bottom_at": "Γ", "distance_to_the_next_conduction_band_eV": 4.34, "hole_mass_mₑ": 3.6, "hole_masses_by_direction_mₑ": {"in the ab plane": 4.0, "along c": 3.0}, "hole_density_of_states_mass_mₑ": 8.7, "effective_density_of_valence_states_at_300_K_per_cm3": 6.4e+20, "valence_top_at": "near k = (0.17, 0.13, 0.04)", "distance_to_the_next_valence_band_eV": 0.01}, "structure": {"cell": {"a": 5.072, "c": 13.479}, "sites": [["Mg", "3a", 0, 0, 0], ["Mg", "3a", 0, 0, 0.4996], ["Al", "3a", 0, 0, 0.2111], ["Sb", "3a", 0, 0, 0.7088], ["O", "9b", 0.0453, 0.6994, 0.2784], ["O", "9b", 0.0508, 0.3579, 0.7806]], "relaxed_in": "r²SCAN", "starting_structure": "a calculated one from the Alexandria database"}, "ground_state": {"method": "r²SCAN", "program": "dft", "energy_above_hull_meV_per_atom": 33, "magnetic_order": "none"}, "run_times": {"this_property": ["r²SCAN single point with band energies, 3 runs (10 atoms, 98 k-points): from 5 s (bands at 1 k-point) to 19 s (bands at 205 k-points) on 4 vCPUs (AMD EPYC), summing to 37 s.", "r²SCAN single point with band energies, 3 runs (10 atoms, 98 k-points): from 7 s (bands at 320 k-points) to 10 s (bands at 299 k-points) on 16 vCPUs (AMD EPYC), summing to 26 s.", "BoltzTraP2, band interpolation and Boltzmann transport (10 atoms, 6 bands, 562 irreducible k-points): 17 s on 4 vCPUs (AMD EPYC).", "Together these used 11 vCPU-minutes."]}}